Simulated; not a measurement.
{"formula": "HfZr3O", "space_group": "Pm-3m", "property": "plasma frequency and Fermi velocity", "method": {"name": "r²SCAN", "program": "The DFT code and BoltzTraP2 26.3.1", "known_error": "In our tests on 28 metals, its plasma frequencies missed the measured ones by 13% in the median and were mostly too high, most of all in the magnets Fe and FeSn, at 1.7 and 2.6 times the measured."}, "notes": ["BoltzTraP2 interpolated the bands from 91 irreducible k-points. The sums over the Fermi surface are at 300 K, without spin–orbit coupling. The plasma frequency is Drude's, unscreened. All electrons are taken to have one mean free path λ, which isn't calculated. Correlations that make electrons heavier are left out."], "values": {"plasma_frequency_eV": 4.63, "rms_fermi_velocity_1e5_m_per_s": 4.75, "resistivity_times_mean_free_path_1e-16_ohm_m2": 11.2}, "structure": {"cell": {"a": 4.534}, "sites": [["Hf", "1a", 0, 0, 0], ["Zr", "3c", 0, 0.5, 0.5], ["O", "1b", 0.5, 0.5, 0.5]], "relaxed_in": "r²SCAN", "starting_structure": "a calculated one from the Alexandria database"}, "ground_state": {"method": "r²SCAN", "program": "dft", "energy_above_hull_meV_per_atom": 38, "magnetic_order": "none"}, "run_times": {"this_property": ["r²SCAN single point with band energies, 3 runs (5 atoms, 500 k-points): from 8 s (bands at 44 k-points) to 15 s (bands at 320 k-points) on 4 vCPUs (AMD EPYC), summing to 32 s.", "BoltzTraP2, band interpolation and Boltzmann transport, 2 runs (5 atoms, 6 bands): 5 s (91 irreducible k-points) and 6 s (44 irreducible k-points) on 4 vCPUs (AMD EPYC).", "Together these used 2.9 vCPU-minutes."]}}